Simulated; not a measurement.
{"formula": "V2MnB2", "space_group": "P4/mbm", "property": "relaxed structure and formation energy", "method": {"name": "r²SCAN", "program": "dft", "known_error": "On alloys and other crystals with few anions or none in our tests, it missed measured formation enthalpies by 0.05 eV per atom and volumes by 1.5% on average. Its competing phases and elements may have used any of our builds. Put on one zero, their energies agreed within 0.13 meV per atom in nine of ten, but about one magnetic run in fifty ended in another state."}, "notes": ["A learned potential took the relaxation's first steps, and DFT finished it. No distortion of lower symmetry was looked for, except any that an order of spins or orbitals brings, so the crystal may be unstable against one.", "The hull is built from a list of measured and predicted phases of these elements, in the same method. Most of those were relaxed by a learned potential and then loosely by DFT, which in a few left the potential's cell as it was.", "In our tests the cohesive energies of 22 transition metals missed by 0.4 eV per atom on average, and a compound carries its elements' errors in proportion.", "The states at the Fermi level are averaged over about 0.1 eV.", "The formation energy is relative to bcc V, antiferromagnetic δ-Mn (lower in r²SCAN than its usual form) and α-rhombohedral B.", "Our list of phases has no other structure of this formula, so none was compared."], "structure": {"cell": {"a": 5.539, "c": 3.005}, "sites": [["V", "4g", 0.1769, 0.6769, 0], ["Mn", "2b", 0, 0, 0.5], ["B", "4h", 0.3854, 0.8854, 0.5]], "relaxed_in": "r²SCAN", "before_relaxation": {"source": "a calculated one from the Alexandria database", "space_group": "P4/mbm", "cell": {"a": 5.568, "c": 3.015}, "sites": [["V", "4g", 0.1766, 0.6766, 0], ["Mn", "2b", 0, 0, 0.5], ["B", "4h", 0.3853, 0.8853, 0.5]]}}, "values": {"formation_energy_eV_per_atom": -0.687, "energy_above_hull_meV_per_atom": 47, "cohesive_energy_eV_per_atom": 5.68, "band_gap_eV": 0.0, "states_at_fermi_level_per_eV_per_atom": 0.57, "unenhanced_sommerfeld_coefficient_mJ_per_K2_per_mol_of_atoms": 1.34, "density_g_per_cm3": 6.43, "volume_Å3_per_atom": 9.22, "magnetic_order": "none", "dimensions_of_bonding": 3, "is_polar": false, "nearest_neighbours_Å": {"B–B": 1.8, "V–B": 2.22, "Mn–B": 2.23}, "neighbours": {"V": "6 B (2 at 2.22 and 4 at 2.23 Å), 4 Mn at 2.53 Å and 7 V (1 at 2.77, 4 at 2.89 and 2 at 3.01 Å)", "Mn": "4 B at 2.23 Å, 8 V at 2.53 Å and 2 Mn at 3.01 Å", "B": "1 B at 1.80 Å, 6 V (2 at 2.22 and 4 at 2.23 Å) and 2 Mn at 2.23 Å"}, "lowest_mixture_of_other_formulas": [{"formula": "VB", "space_group": "Cmcm", "share_of_atoms": 0.8, "formation_energy_eV_per_atom": -0.917, "structure_is_from": "the Materials Project"}, {"formula": "Mn", "share_of_atoms": 0.2}], "energy_above_that_mixture_meV_per_atom": 47}, "notes_on_the_results": {"notes": ["The relaxed crystal is itself among the listed phases, one from Alexandria.", "This is the lowest state found from 12 collinear starts. With the two compared states relaxed and with the full k-points, this state lies 53 meV per Mn below the state whose large Mn spins are parallel."]}, "run_times": {"relaxation_and_ground_state": ["The learned potential PET-OMat, first guess at the structure, which DFT may not use (10 atoms): 11 s on 4 vCPUs (AMD EPYC).", "r²SCAN single point, 14 runs: from 7 s (10 atoms, 350 k-points, light settings) to 29 s (20 atoms, 192 k-points, spin-polarised, light settings) on 4 vCPUs, summing to 3.6 min.", "r²SCAN single point, 3 runs (20 atoms, spin-polarised, light settings): from 10 s (144 k-points) to 32 s (192 k-points) on 16 vCPUs (AMD EPYC), summing to 57 s.", "r²SCAN relaxation (10 atoms, 400 k-points, 5 steps): 8 s on 4 vCPUs (AMD EPYC 9R45).", "r²SCAN relaxation (10 atoms, 350 k-points, spin-polarised, 8 steps): 13 s on 16 vCPUs (AMD EPYC).", "r²SCAN single point, 2 runs (10 atoms, spin-polarised, light settings): 23 s (300 k-points) and 25 s (288 k-points) on 4 vCPUs (AMD EPYC).", "r²SCAN single point with band energies (10 atoms, 450 k-points, bands at 230 k-points): 12 s on 4 vCPUs (Intel Xeon 6975P-C).", "Together these used 38 vCPU-minutes."]}}